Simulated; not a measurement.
{"formula": "La2NiGeN", "space_group": "P2_1/m", "property": "optical response and colour of a metal", "method": {"name": "r²SCAN", "program": "dft", "known_error": "In our tests on 21 metals, its reflectance near 633 nm missed the measured one by 4 percentage points in the median, but by 19 to 28 in copper, TiN and AuAl₂, and in an earlier test by 38 in VN."}, "notes": ["The spectrum is that of independent particles, without local fields or spin–orbit coupling. The free electrons' damping isn't calculated, but taken as 0.1 eV. The transitions between bands are smeared by 0.1 eV, and their lifetimes, which would smooth peaks and dips, are left out.", "A reflectance is a flat surface's at normal incidence, and the colour is that of its mirror reflection in daylight. They and ε are means over polarisations. The film is free-standing and has that mean ε, and the sunlight is AM1.5G. The sphere is far smaller than the wavelength, and a value for a range is a mean over photon energy.", "r²SCAN misplaces the f levels of La, so the transitions from or to them are unreliable.", "The lowest plasmon is taken as the first energy at which ε₁ rises through zero with an ε₂ under 2, or under 5 if that zero is sharp. The strongest peak of energy loss can lie far higher. Over 8 eV ε₁ often grazes zero, so the plasmon can be many eV wide, and another zero could have counted. Its energy hasn't been tested against measurement."], "structure": {"cell": {"a": 6.584, "b": 3.922, "c": 8.536, "beta": 108.48}, "sites": [["La", "2e", 0.2116, 0.25, 0.3843], ["La", "2e", 0.2198, 0.25, 0.9646], ["Ni", "2e", 0.5375, 0.25, 0.7567], ["Ge", "2e", 0.6822, 0.25, 0.3047], ["N", "2e", 0.8384, 0.25, 0.8353]], "relaxed_in": "r²SCAN", "starting_structure": "a calculated one from the Alexandria database"}, "values": {"unscreened_plasma_energy_of_free_electrons_eV": 2.24, "least_unscreened_plasma_energy_over_polarisations_eV": 1.12, "polarisation_of_plasmon_and_onset": "in the direction in which the crystal conducts best", "lowest_plasmon_eV": 12.82, "interband_onset_eV": null, "reflectance_percent": {"450 nm": 36, "550 nm": 39, "633 nm": 38, "650 nm": 38}, "permittivity_at_633_nm": {"ε1": 6.2, "ε2": 11}, "interband_ε2": {"0.5 eV": 32, "0.75 eV": 32, "1 eV": 16, "1.25 eV": 12, "1.5 eV": 11, "2 eV": 11, "3 eV": 9.1, "5 eV": 8.3}, "colour_CIELAB": {"L*": 69, "a*": -1, "b*": 3, "C*": 3}, "sunlight_absorbed_by_an_opaque_piece_percent": 57, "daylight_through_a_10_nm_film_percent": 37, "width_of_hyperbolic_range_eV": 0.0, "absorption_of_a_small_sphere_in_water_um2_per_um3": {"400 to 700 nm": 17, "700 to 1350 nm": 8.3}, "mean_interband_ε2_from_800_to_2500_nm": 20}, "ground_state": {"method": "r²SCAN", "program": "dft", "energy_above_hull_meV_per_atom": 52, "magnetic_order": "none"}, "notes_on_the_results": {"notes": ["The free electrons' plasma energy is 2.24 eV (3.5 along b, 1.4 nearly perpendicular to the bc plane and 1.1 at 4° from c). The plasmon is given for light polarised in the direction in which the crystal conducts best. That polarisation's ε₁ first rises through zero at 1.59 eV, but with an ε₂ of 6.9 that is too damped to count as a plasmon. The lowest zero that is sharp, or has little loss, is the plasmon at 12.82 eV.", "Up to 8 eV, the mean ε₂ of the transitions between bands has local peaks of 36 at 0.6 eV and 8.3 at 5.1 eV. For light polarised in the direction in which the crystal conducts best, the ε₂ of the transitions between bands is already over 1 at 0.3 eV, the lowest energy that is looked at, so no onset is given. A clear window, in which it stays under 1 just above the plasmon, is looked for only where the plasmon lies under 5 eV.", "At 633 nm, depending on the polarisation, the reflectance runs from 36 to 41%, a contrast of 5 points.", "The absorption of a small sphere of it in water has no strong, clear peak between 0.5 and 5 eV, but rises to 42 μm² per μm³ by 5 eV. The sphere's plasmon needs ε₁ near −3.5 and a small ε₂.", "From 0.3 eV, the lowest energy that is looked at, to 1.59 eV, ε₁ is negative for one polarisation and positive for another, and that is the widest of several such stretches. But to count as hyperbolic it has to be larger in size than ε₂ in both, and no such range is 0.05 eV wide. Within that stretch it comes nearest at 0.30 eV, where ε is −67 + 75i along b and 11 + 12i at 10° from c."]}, "run_times": {"this_property": ["r²SCAN single point with independent-particle optics (10 atoms, 280 k-points, 140-point k-mesh for the optics, 178 bands, k·p interpolation between the k-points): 2.7 min on 4 vCPUs (AMD EPYC)."]}}